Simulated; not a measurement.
{"title": "First ligand exchange, on Si(100)-(2×1), with one OH and one H on each dimer, and every OH on the same side of the row: ZrCl₄ binds at O–H and loses Cl as HCl", "sort": "first ligand exchange", "process": "Steps of this sort occur in a precursor's half-cycle of atomic layer deposition. These molecules and this surface are one of many combinations that were calculated for comparison, and need not be a working process.", "equation": "O–H* + ZrCl₄ → O–ZrCl₃* + HCl", "notation": "A star marks what is bound to the surface.", "surface": "Si(100)-(2×1), with one OH and one H on each dimer, and every OH on the same side of the row", "molecules": ["ZrCl₄, zirconium tetrachloride", "HCl, hydrogen chloride"], "series": [{"series": "on several surfaces: ZrCl₄ binds at X–H and loses Cl as HCl", "what_changes": "the surface", "here": "Si(100)-(2×1), with one OH and one H on each dimer, and every OH on the same side of the row"}, {"series": "on Si(100)-(2×1), with one OH and one H on each dimer, and every OH on the same side of the row: MCl₄ binds at O–H and loses Cl as HCl", "what_changes": "the central atom M", "here": "Zr"}, {"series": "on Si(100)-(2×1), with one OH and one H on each dimer, and every OH on the same side of the row: ZrL₄ binds at O–H and loses L as HL", "what_changes": "the ligand L", "here": "Cl"}, {"series": "on Si(100)-(2×1), with one OH and one H on each dimer, and every OH on the same side of the row: ZrCl₄ loses one Cl after another, the first as it arrives from the gas", "what_changes": "the number of ligands already lost", "here": 0}], "method": {"slab": "The slab was cut from the bulk crystal, with 7 atomic layers and an H-capped back. The lowest 2 layers and their H are held. The best arrangements from annealing with the learned potential PET-MAD-S were at most 0.01 eV lower in DFT. The cell has r²SCAN+rVV10's own lattice constants. For this record DFT relaxed all but the 32 held atoms of the slab's 84 (Si₅₆H₂₄O₄), in a periodic cell of 10.87 by 10.87 Å at 90° (1.18 nm²) that is 27.5 Å high. Any DFT that went into making the slab beforehand, as for its lattice constants, was done in our DFT code, another plane-wave PAW code.", "dft": "Plane-wave PAW DFT in VASP 6.6.1, with a cutoff of 500 eV, a 2×2 mesh of k-points shifted from Γ by 0.5 and 0.5 of a step, Gaussian smearing of 0.01 eV and a dipole correction. Each gas is one molecule in a box, at the same cutoff. The PAW datasets are VASP's Cl_h, H_GW, O_GW_new, Si and Zr_sv_GW, whose projectors are applied in real space on slabs. Structures were converged on r²SCAN+rVV10's own forces, to 0.03 eV/Å unless a doubt says otherwise, by our optimiser, in which a learned potential only chooses the next point. Each energy is then a single point from a fresh start, with its total moment held at a whole number. Where a closed shell on a slab had orbitals that polarise easily, or a narrow gap, a start with opposed moments was tried too, and a triplet if that won, if the gap was narrow or, in r²SCAN+rVV10, if one atom had filled and empty levels close together. A molecule with a small gap was tried at other total moments. Other methods began from r²SCAN+rVV10's moments, and on a slab kept an open shell's total. The lowest state is given, and that search can miss a lower one. The values in HSE06-D3(BJ), rev-vdW-DF2 and RPBE are such single points on r²SCAN+rVV10's structures, and not those methods' own minima or saddles. RPBE has no dispersion term, so can put a state that dispersion binds, as it does a large adsorbed molecule, far too high. Short launches in RPBE start each run, seed its spins, and print the charges of r²SCAN+rVV10's orbitals, which they then hold still. Their energies and forces, of which VASP can warn, aren't used.", "search": "Paths were searched with the potential PET-MAD (PET-MAD-S 1.6, learned from r²SCAN without spin), with D3(BJ) added. From 4 choices of reacting atoms it relaxed 190 poses with the bonds half made, tried to climb from 20 of them to saddles, and drove the bonds from 20 other starts, and found 8 paths, repeats included. The choices were of these sorts: at an OH bonded to one Si, with that group's own hydrogen; at an OH bonded to one Si, with that group's own hydrogen, from a start that also touches an OH bonded to one Si. A second learned potential made 134 further searches for saddles and relaxed 200 poses of the adsorbed gas. The path that is given began as the second potential's proposal. 5 of the lowest paths were then tried in DFT. The record gives one that runs downhill from the gas if there is one, and otherwise the lowest, preferring those without side reactions. Each saddle has a negative curvature in DFT, and was followed down on both sides. A lower path, or another reaction altogether, may exist. Any barrier between the gas and the path's start wasn't searched for in DFT.", "zero_point_terms": "They are harmonic, from the vibrations of 8 atoms at and around the reacting bonds, with all the others held. Each is for r²SCAN+rVV10's own states, and needn't suit a method whose value is between others. DFT's are from central differences of 0.03 Å, which soften the turning of an X–H, so that a free H₂'s or HF's reads up to about 200i cm⁻¹. "}, "known_errors": ["This sort of step missed our check against measurements. Against 4 measured apparent activation energies, of silanes with silica's OH and of water with Al–CH₃, with zero-point terms added, r²SCAN+rVV10 was off by 0.27 eV on average (31% of their mean size), and too low in 2. On the same structures the error was 0.26 eV (30%) in HSE06-D3(BJ), 0.28 eV (33%) in rev-vdW-DF2, 0.48 eV (56%) in RPBE. Of 5 differences over 0.3 eV between those cases, r²SCAN+rVV10 had the right sign in 3, and was off by 0.45 eV (55%) on average. One reference was measured in supercritical CO₂, and one is our slope through two measured rates. No barrier of a metal precursor, or on a nitride, was checked. As a rough test of energies, one molecule's ligand exchanges in r²SCAN+rVV10 released this share of a whole cycle's measured heat, which includes the film's condensation: 72% for Al₂O₃. These checks, and any counts of repeated searches, are from calculations in our DFT code, another code. On our DFT code's structures for 81 cases, VASP's barriers and energies differed from that code's by a mean 0.016 eV in r²SCAN+rVV10 (1.4% of their mean size), by 0.009 eV or less in HSE06-D3(BJ) and RPBE (under 1%), and by 0.031 eV in rev-vdW-DF2 (3%). In the 38 quickest of 64 cases that were repeated whole, r²SCAN+rVV10's values differed by a median 0.013 eV (1%). But three of those searches ended with another path or site, and had values up to fourfold, or 1.5 eV, apart.", "In 97 random steps of this kind, searched with one potential, a second search with twice the tries found a path more than 0.1 eV lower, or one with no barrier, in 16, where barriers averaged 0.9 eV. Three slower ones hadn't ended, and neither search can find a mechanism that wasn't among its routes.", "In our DFT code, a finer k-mesh moved barriers and reaction energies by under 0.01 eV on average (under 1%), and by 0.17 eV at most.", "Energies are electronic ones, extrapolated to no smearing, with no zero-point, thermal or entropy terms and no spin–orbit coupling. They hold for this slab and coverage, and the slab's size wasn't varied for this case."], "reacting_bonds": {"site_and_mechanism": "at an OH bonded to one Si, with that group's own hydrogen", "bonds_to_form": ["H84–Cl86", "Zr85–O83"], "bonds_to_break": ["O83–H84"], "bonds_free_to_break_or_stay": ["Zr85–Cl86"]}, "outcome": "One saddle was found on the path. The path's largest rise is from the path's start to the products apart.", "values": [{"quantity": "barrier", "definition": "The energy of the saddle less that of the path's start.", "eV": {"r²SCAN+rVV10": 0.68, "HSE06-D3(BJ)": 0.71, "rev-vdW-DF2": 0.61, "RPBE": 0.54}, "agreement": "The slab's 3 methods with dispersion span 0.10 eV, or 15% of r²SCAN+rVV10's value.", "zero_point_term_to_add_eV": {"r²SCAN+rVV10": -0.11}}, {"quantity": "saddle's energy from the gas", "definition": "The energy of the saddle less that of the reactants apart. It's negative where the saddle lies below the gas's level.", "eV": {"r²SCAN+rVV10": -0.59, "HSE06-D3(BJ)": -0.66, "rev-vdW-DF2": -0.52, "RPBE": 0.74}, "agreement": "The slab's 3 methods with dispersion agree on the sign, and span 0.14 eV, or 24% of r²SCAN+rVV10's value. RPBE, without dispersion, has the opposite sign to r²SCAN+rVV10.", "zero_point_term_to_add_eV": {"r²SCAN+rVV10": -0.08}}, {"quantity": "reverse barrier", "definition": "The energy of the saddle less that of the path's end.", "eV": {"r²SCAN+rVV10": 0.12, "HSE06-D3(BJ)": 0.14, "rev-vdW-DF2": 0.12, "RPBE": 0.23}, "agreement": "The slab's 3 methods with dispersion span 0.02 eV, or 17% of r²SCAN+rVV10's value.", "zero_point_term_to_add_eV": {"r²SCAN+rVV10": -0.02}}, {"quantity": "largest rise", "definition": "Each method's own largest rise from one state to a later one, between the reactants and the products, among the states that it calculated. In r²SCAN+rVV10 it's from the path's start to the products apart.", "eV": {"r²SCAN+rVV10": 0.77, "HSE06-D3(BJ)": 0.72, "rev-vdW-DF2": 0.65, "RPBE": 0.74}, "agreement": "The slab's 3 methods with dispersion span 0.12 eV, or 16% of r²SCAN+rVV10's value.", "zero_point_term_to_add_eV": {"r²SCAN+rVV10": -0.14}}, {"quantity": "adsorption energy", "definition": "The energy of the path's start less that of the reactants apart. It's negative where the gas binds, before it reacts. Only places near the reacting sites were searched.", "eV": {"r²SCAN+rVV10": -1.26, "HSE06-D3(BJ)": -1.37, "rev-vdW-DF2": -1.13, "RPBE": 0.2}, "agreement": "The slab's 3 methods with dispersion agree on the sign, and span 0.24 eV, or 19% of r²SCAN+rVV10's value. RPBE, without dispersion, has the opposite sign to r²SCAN+rVV10.", "zero_point_term_to_add_eV": {"r²SCAN+rVV10": 0.04}}, {"quantity": "reaction energy", "definition": "The energy of the products apart less that of the reactants apart. It's negative where the step releases energy. The surface after was relaxed from this path's end, and may not be in its lowest form.", "eV": {"r²SCAN+rVV10": -0.5, "HSE06-D3(BJ)": -0.65, "rev-vdW-DF2": -0.48, "RPBE": 0.15}, "agreement": "The slab's 3 methods with dispersion agree on the sign, and span 0.17 eV, or 34% of r²SCAN+rVV10's value. RPBE, without dispersion, has the opposite sign to r²SCAN+rVV10.", "zero_point_term_to_add_eV": {"r²SCAN+rVV10": -0.11}}, {"quantity": "reaction energy before anything leaves", "definition": "The energy of the path's end less that of the reactants apart.", "eV": {"r²SCAN+rVV10": -0.71, "HSE06-D3(BJ)": -0.8, "rev-vdW-DF2": -0.65, "RPBE": 0.51}, "agreement": "The slab's 3 methods with dispersion agree on the sign, and span 0.15 eV, or 21% of r²SCAN+rVV10's value. RPBE, without dispersion, has the opposite sign to r²SCAN+rVV10.", "zero_point_term_to_add_eV": {"r²SCAN+rVV10": -0.06}}, {"quantity": "desorption energy of what leaves", "definition": "The energy of the products apart less that of the path's end. It includes the surface's relaxation afterwards, and no barrier to it was searched for.", "eV": {"r²SCAN+rVV10": 0.21, "HSE06-D3(BJ)": 0.16, "rev-vdW-DF2": 0.17, "RPBE": -0.36}, "agreement": "The slab's 3 methods with dispersion agree on the sign, and span 0.05 eV, or 24% of r²SCAN+rVV10's value. RPBE, without dispersion, has the opposite sign to r²SCAN+rVV10.", "zero_point_term_to_add_eV": {"r²SCAN+rVV10": -0.05}}], "rate_constants": {"about": "log₁₀ of rates in s⁻¹ over one saddle at one site, by harmonic transition-state theory. Each takes its method's energies, and r²SCAN+rVV10's quantum vibrations of the atoms that the zero-point terms cover, with those under 50 cm⁻¹ raised to that. The spread is that of the methods with dispersion. It isn't the whole error, since tunnelling, other paths, anharmonic motion and the other atoms' entropy are left out. None is given where a barrier is too low for the theory, or from a molecule that the method binds by under 3kT. They haven't been checked against measurements, and aren't rates of growth or etching.", "tables": [{"of": "From the gas over the saddle. It's for a free site and an ideal gas at 1 Torr, and holds while adsorbed molecules mostly desorb again. None is given where they would mostly fill the site.", "rates": [{"celsius": 400, "log10_per_second": {"r²SCAN+rVV10": null, "HSE06-D3(BJ)": null, "rev-vdW-DF2": 4.4, "RPBE": -5.0}}]}, {"of": "From the path's start over the saddle. The molecule can desorb instead, so this doesn't rank gases by how readily they react.", "rates": [{"celsius": 100, "log10_per_second": {"r²SCAN+rVV10": 5.0, "HSE06-D3(BJ)": 4.6, "rev-vdW-DF2": 6.0, "RPBE": null}, "spread_in_decades": 1.4}, {"celsius": 200, "log10_per_second": {"r²SCAN+rVV10": 6.7, "HSE06-D3(BJ)": 6.3, "rev-vdW-DF2": 7.4, "RPBE": null}, "spread_in_decades": 1.1}, {"celsius": 300, "log10_per_second": {"r²SCAN+rVV10": 7.7, "HSE06-D3(BJ)": 7.5, "rev-vdW-DF2": 8.4, "RPBE": null}, "spread_in_decades": 0.9}, {"celsius": 400, "log10_per_second": {"r²SCAN+rVV10": 8.5, "HSE06-D3(BJ)": 8.3, "rev-vdW-DF2": 9.0, "RPBE": null}, "spread_in_decades": 0.7}]}, {"of": "Backwards from the path's end over the saddle. The molecule can desorb instead, so this doesn't rank gases by how readily they react.", "rates": [{"celsius": 100, "log10_per_second": {"r²SCAN+rVV10": 10.9, "HSE06-D3(BJ)": 10.6, "rev-vdW-DF2": 10.9, "RPBE": null}, "spread_in_decades": 0.3}, {"celsius": 200, "log10_per_second": {"r²SCAN+rVV10": 11.2, "HSE06-D3(BJ)": null, "rev-vdW-DF2": null, "RPBE": null}}, {"celsius": 300, "log10_per_second": {"r²SCAN+rVV10": 11.3, "HSE06-D3(BJ)": null, "rev-vdW-DF2": null, "RPBE": null}}]}]}, "notes": ["A separate search over sites and conformers found no product of this equation alone that lies more than 0.05 eV below this path's.", "HSE06-D3(BJ)'s exact exchange is on VASP's coarser grid (PRECFOCK = Fast). "], "states": {"about": "All of these are r²SCAN+rVV10's, unless a key names another method. An atom's number is its place in the cell, and a bonded neighbour is any atom within about 1.3 times the sum of the covalent radii, which at a saddle can be a mere contact. Energies count from the surface before the step, with any arriving gas far away. An imaginary wavenumber is from DFT's curvature along a direction that the optimiser's model gave, so its size is roughly a lower limit. Stiff vibrations are the harmonic ones above 1300 cm⁻¹, of the atoms around the reacting bonds alone. A slab's gap and edges are those of the whole thin slab at its k-points, surface states and underside included, so they aren't the material's own. Those points omit Γ, so they can overstate even the slab's gap, and serve only to compare states. Where a molecule has no bound empty level, its LUMO is a state of its box. The dipole is the whole cell's, and is positive where its positive end is on top. Bader's charges are left out where their basins were doubtful, and on a slab with covalent bonds between like atoms, where their signs can mislead. Hirshfeld's are on another scale, and are usually several times smaller. ", "in_order": [{"state": "the surface before the step", "is": "a minimum", "lengths_Å": {"O83–H84": 0.96}, "stiff_vibrations_per_cm": [3788], "bonded_neighbours_Å": {"O83": "H84 0.96, Si56 1.67", "H84": "O83 0.96"}, "hirshfeld_charges_e": {"O83": -0.3, "H84": 0.17}, "gap_eV": {"r²SCAN+rVV10": 1.55, "HSE06-D3(BJ)": 1.99}, "band_edges_from_the_vacuum_eV": {"r²SCAN+rVV10": {"highest_filled": -4.94, "lowest_empty": -3.39}, "HSE06-D3(BJ)": {"highest_filled": -5.25, "lowest_empty": -3.26}}, "dipole_e_Å": 0.22}, {"state": "the arriving gas", "is": "a molecule of ZrCl₄", "lengths_Å": {"Zr85–Cl86": 2.32}, "bonded_neighbours_Å": {"Zr85": "Cl88 2.32, Cl87 2.32, Cl86 2.32, Cl89 2.32", "Cl86": "Zr85 2.32"}, "homo_lumo_gap_eV": {"r²SCAN+rVV10": 5.3, "HSE06-D3(BJ)": 6.2}}, {"state": "the path's start", "is": "a minimum", "energy_eV": -1.26, "lengths_Å": {"H84–Cl86": 2.42, "Zr85–O83": 2.43, "O83–H84": 0.97, "Zr85–Cl86": 2.43}, "stiff_vibrations_per_cm": [3631], "bonded_neighbours_Å": {"O83": "H84 0.97, Si56 1.72, Zr85 2.43", "H84": "O83 0.97", "Zr85": "Cl89 2.35, Cl88 2.36, Cl87 2.39, Cl86 2.43, O73 2.40, O83 2.43", "Cl86": "Zr85 2.43"}, "hirshfeld_charges_e": {"O83": -0.28, "H84": 0.14, "Cl86": -0.23}, "gap_eV": {"r²SCAN+rVV10": 1.55, "HSE06-D3(BJ)": 1.99}, "dipole_e_Å": -0.55, "other_bonds_since_the_reactants": "O73–Zr85 formed"}, {"state": "the saddle", "is": "a saddle", "energy_eV": -0.59, "lengths_Å": {"H84–Cl86": 1.35, "Zr85–O83": 2.06, "O83–H84": 1.62, "Zr85–Cl86": 2.78}, "angles_deg": {"O83–H84–Cl86": 143, "Zr85–Cl86–H84": 63, "H84–O83–Zr85": 84, "Cl86–Zr85–O83": 69}, "stiff_vibrations_per_cm": [2045], "bonded_neighbours_Å": {"O83": "Si56 1.66, Zr85 2.06", "H84": "Cl86 1.35", "Zr85": "O83 2.06, O73 2.39, Cl87 2.34, Cl89 2.35, Cl88 2.41, Cl86 2.78", "Cl86": "H84 1.35, Zr85 2.78"}, "hirshfeld_charges_e": {"O83": -0.38, "H84": 0.07, "Cl86": -0.02}, "gap_eV": {"r²SCAN+rVV10": 1.55, "HSE06-D3(BJ)": 1.99}, "dipole_e_Å": -0.51, "other_bonds_since_the_reactants": "O73–Zr85 formed"}, {"state": "the path's end", "is": "a minimum", "energy_eV": -0.71, "lengths_Å": {"H84–Cl86": 1.3, "Zr85–O83": 1.98, "O83–H84": 3.21, "Zr85–Cl86": 2.85}, "stiff_vibrations_per_cm": [2584], "bonded_neighbours_Å": {"O83": "Si56 1.64, Zr85 1.98", "H84": "Cl86 1.30", "Zr85": "O83 1.98, O73 2.42, Cl89 2.35, Cl87 2.35, Cl88 2.45, Cl86 2.85", "Cl86": "H84 1.30, Zr85 2.85"}, "hirshfeld_charges_e": {"O83": -0.41, "H84": 0.09, "Cl86": 0.01}, "gap_eV": {"r²SCAN+rVV10": 1.55, "HSE06-D3(BJ)": 1.99}, "dipole_e_Å": -0.6, "other_bonds_since_the_reactants": "O73–Zr85 formed"}, {"state": "the surface after the step", "is": "a minimum", "lengths_Å": {"Zr85–O83": 1.93}, "bonded_neighbours_Å": {"O83": "Si56 1.66, Zr85 1.93", "Zr85": "O83 1.93, O73 2.43, Cl89 2.36, Cl87 2.36, Cl88 2.40"}, "hirshfeld_charges_e": {"O83": -0.39}, "gap_eV": {"r²SCAN+rVV10": 1.55, "HSE06-D3(BJ)": 1.99}, "band_edges_from_the_vacuum_eV": {"r²SCAN+rVV10": {"highest_filled": -5.98, "lowest_empty": -4.43}, "HSE06-D3(BJ)": {"highest_filled": -6.27, "lowest_empty": -4.28}}, "dipole_e_Å": -0.46, "other_bonds_since_the_reactants": "O73–Zr85 formed"}, {"state": "the leaving gas", "is": "a molecule of HCl", "lengths_Å": {"H84–Cl86": 1.28}, "stiff_vibrations_per_cm": [2970], "bonded_neighbours_Å": {"H84": "Cl86 1.28", "Cl86": "H84 1.28"}, "hirshfeld_charges_e": {"H84": 0.11, "Cl86": -0.11}, "homo_lumo_gap_eV": {"r²SCAN+rVV10": 7.79, "HSE06-D3(BJ)": 8.31}}]}, "structures": {"about": "Positions in Å of the reacting groups and the atoms that hold them, with the vacuum along +z. The slab is periodic in its plane, so two bonded atoms may be printed a cell apart. The minima and saddles are r²SCAN+rVV10's.", "the path's start": "Si56 11.44 2.19 14.93; O73 13.61 5.27 16.48; O83 11.07 2.73 16.51; H84 10.25 3.24 16.53; Zr85 12.26 4.12 18.10; Cl86 10.56 5.56 17.15; Cl87 13.89 2.41 17.75; Cl88 13.42 5.66 19.48; Cl89 10.95 3.11 19.76", "the saddle": "Si56 11.49 2.25 14.97; O73 13.51 5.02 16.49; O83 11.34 2.91 16.49; H84 10.46 4.25 16.66; Zr85 12.39 3.65 18.11; Cl86 10.37 5.41 17.35; Cl87 14.19 2.16 18.14; Cl88 13.23 5.51 19.39; Cl89 10.99 2.72 19.74", "the path's end": "Si56 11.46 2.27 14.97; O73 13.41 5.05 16.47; O83 11.32 2.91 16.48; H84 9.37 5.41 17.02; Zr85 12.23 3.67 18.07; Cl86 10.35 5.79 17.80; Cl87 14.08 2.21 18.15; Cl88 13.14 5.55 19.33; Cl89 10.83 2.74 19.72"}, "run_times": ["search for the step's paths with the learned potential PET-MAD and D3(BJ) (89 atoms): 2,732 s on 16 vCPUs (AMD EPYC).", "first guesses at the step's saddles with the learned potential PET-MAD and D3(BJ) (89 atoms): 294 s on 16 vCPUs (AMD EPYC).", "searches for saddles and their ends with a learned potential, and not DFT, 3 runs (89 atoms): 7 to 69 s each on one shared H100.", "turning groups about their bonds, with no energies: 3 s on 4 vCPUs (AMD EPYC).", "relaxations with a learned potential, and not DFT, 2 runs (87 to 89 atoms): 33 to 35 s each on one shared H100.", "checks of the proposed structures with the learned potential PET-MAD and D3(BJ), 2 runs (89 atoms): 35 to 220 s each on 8 vCPUs (Intel Xeon).", "r²SCAN+rVV10 relaxation in VASP, with the learned potential PET-MAD choosing the steps, 11 runs (84 to 89 atoms): 309 to 1,687 s each on 32 vCPUs (AMD EPYC, Intel Xeon).", "r²SCAN+rVV10 single point in VASP, after a rough start in RPBE, 14 runs (84 to 89 atoms): 260 to 750 s each on 32 vCPUs (AMD EPYC, Intel Xeon).", "r²SCAN+rVV10 relaxation of a molecule in VASP, with the learned potential PET-MAD choosing the steps, 2 runs (2 to 5 atoms): 55 to 318 s each on 8 vCPUs (AMD EPYC, Intel Xeon).", "r²SCAN+rVV10 single point of a molecule in VASP, after a rough start in RPBE, 2 runs (2 to 5 atoms): 93 to 165 s each on 8 vCPUs (AMD EPYC).", "r²SCAN+rVV10 search for saddles and their ends in VASP, with the learned potential PET-MAD choosing the steps (89 atoms): 10,663 s on 32 vCPUs (Intel Xeon).", "search for the lowest product with the learned potential PET-MAD and D3(BJ) (89 atoms): 190 s on 16 vCPUs (Intel Xeon).", "rev-vdW-DF2 single point of a molecule in VASP, after a rough start in RPBE, 2 runs (2 to 5 atoms): 35 to 103 s each on 8 vCPUs (AMD EPYC).", "RPBE single point of a molecule in VASP, after a rough start in RPBE, 2 runs (2 to 5 atoms): 17 to 34 s each on 8 vCPUs (AMD EPYC).", "HSE06-D3(BJ) single point of a molecule in VASP, after a rough start in RPBE, 2 runs (2 to 5 atoms): 23 to 48 s each on 8 vCPUs (AMD EPYC).", "rev-vdW-DF2 single point in VASP, after a rough start in RPBE, 5 runs (84 to 89 atoms): 222 to 477 s each on 16 vCPUs (AMD EPYC, Intel Xeon).", "RPBE single point in VASP, after a rough start in RPBE, 5 runs (84 to 89 atoms): 173 to 320 s each on 16 vCPUs (AMD EPYC, Intel Xeon).", "HSE06-D3(BJ) single point in VASP, after a rough start in RPBE, 5 runs (84 to 89 atoms): 610 to 934 s each on 32 vCPUs (AMD EPYC, Intel Xeon).", "r²SCAN+rVV10 force constants by finite differences in VASP, 5 runs (84 to 89 atoms): 2,003 to 4,856 s each on 32 vCPUs (AMD EPYC, Intel Xeon).", "r²SCAN+rVV10 force constants by finite differences in VASP, 2 runs (2 to 5 atoms): 268 to 1,954 s each on 8 vCPUs (AMD EPYC)."]}